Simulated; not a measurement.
{"formula": "Li2SO4·H2O", "space_group": "P2_1", "property": "the electronic and static permittivities, Born charges and optical vibrations at Γ", "method": {"name": "the dielectric response, starting from the crystal as relaxed in revPBE+D3", "program": "our DFT code", "run_in": "revPBE+D3", "as_run": ["Our DFT code calculated the response to a field and the vibrations at Γ by perturbation theory in revPBE+D3, for the relaxed crystal."], "by_quantity": ["birefringence: revPBE+D3, of the electrons alone, at long wavelengths; in size", "refractive index: revPBE+D3, of the electrons alone, at long wavelengths"], "in_general": "Perturbation theory gives the electronic permittivity and, except in most magnets, the Born charges. Where it can't take the ground state's functional, another stands in. Harmonic vibrations give the ions' part. Against measurements, r²SCAN's electronic permittivity was typically 5% off (HSE06's 2%), at worst 31% high or 66% low, and the top frequency 3%. Across 120 crystals, r²SCAN's static permittivity was typically 4% off below 20, and 21% above. Our DFT code gives the electrons' response and force constants. A repeat uses VASP. Our own scripts take slopes where runs give only forces or Berry phases, impose symmetry and sum rules, find the modes, and apply Gonze and Lee's formulas."}, "notes": ["Our DFT code calculated the response to a field and the vibrations at Γ by perturbation theory in revPBE+D3, for the relaxed crystal."], "structure": {"cell": {"a": 5.401, "b": 4.788, "c": 8.038, "beta": 106.34}, "sites": [["Li", "2a", 0.058, -0.0044, 0.3934], ["Li", "2a", 0.1989, 0.5, 0.013], ["H", "2a", 0.4912, 1.0249, 0.311], ["H", "2a", 0.5171, 0.7164, 0.5316], ["S", "2a", 0.2193, -0.0016, 0.7939], ["O", "2a", 0.0476, 0.1062, 0.6255], ["O", "2a", 0.1263, 0.1095, 0.9402], ["O", "2a", 0.1985, 0.6845, 0.7921], ["O", "2a", 0.419, 1.0387, 0.4091], ["O", "2a", 0.4891, 0.0845, 0.8144]], "relaxed_in": "revPBE+D3", "starting_structure": "a measured one from the Crystallography Open Database"}, "values": {"electronic_permittivity": 2.3, "static_permittivity": 5.2, "refractive_index": 1.515, "birefringence": 0.036, "lowest_optical_vibration_at_Γ_in_cm⁻¹": 85, "highest_vibration_at_Γ_without_the_longitudinal_shift_in_cm⁻¹": 3640, "highest_vibration_at_Γ_with_the_longitudinal_shift_in_cm⁻¹": 3641}, "notes_on_the_results": {"notes": ["Electronic permittivity ε∞, with the ions held: 2.35 along b, and from 2.24 to 2.30 in the plane of a and c, with a mean of 2.30. Well below the gap and above the vibrations, the mean gives a refractive index of 1.515, and the birefringence is 0.036.", "Born charges in e, as means over directions, with their range over an element's sites: Li +1.06 to +1.09, H +0.49 to +0.57, S +3.28, O −1.41 to −1.00.", "Static permittivity, with the ions free and the cell held: 6.51 along b, and from 4.33 to 4.70 in the plane of a and c, with a mean of 5.18. Of the 2.89 that the ions add to the mean, 0.39 comes from the vibration at 367 cm⁻¹ (kinetic energy 50% Li, 34% O and 16% H), 0.31 from that at 362 cm⁻¹ (68% Li and 31% O) and 0.25 from that at 87 cm⁻¹ (83% O and 13% H). The lowest vibration that adds 0.1 or more is at 85 cm⁻¹ (79% O), and adds 0.12. The polar vibrations' mean frequency, weighted by what each adds and taken over inverse squares, is 187 cm⁻¹.", "Optical vibrations at Γ, without the longitudinal shift, run from 85 to 3640 cm⁻¹, and number 57. The lowest one's kinetic energy is 79% O, and the highest one's 94% H. With the field that a long polar wave brings, the highest frequency in any direction is 3641 cm⁻¹."]}, "run_times": {"this_calculation": ["Our DFT code, revPBE+D3 DFPT Γ-point phonons, permittivity and Born charges with their ground state (20 atoms, 48 k-points): 81 s on 16 vCPUs (AMD EPYC)."]}}